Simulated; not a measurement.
{"formula": "Ta5Co", "space_group": "Cmmm", "property": "electric field gradients and quadrupole couplings", "method": {"name": "r²SCAN", "program": "dft", "known_error": "In our tests on 74 crystals, none a known magnet or with a U, 83 quadrupole couplings lay typically 10% from the measured ones, but small ones can be far off, and in four salts with nearly degenerate d orbitals Fe's Mössbauer splittings were mostly 1.6 to 3 times too large."}, "notes": ["The gradients are for atoms at rest. Vzz is the tensor's principal value of largest size. A coupling is the size of eQVzz/h, for the isotope's tabulated quadrupole moment Q (Stone, IAEA, INDC(NDS)-0833, 2021). A site's number counts its element's sites in the structure's order.", "Spin–orbit coupling is left out, which can move the gradients at and beside Ta. In our tests it moved some heavy elements' by next to nothing, and Bi's in Bi₂Se₃ by over half.", "The gradients are those of the magnetic state, whose order, uneven filling of the orbitals or slight distortion can give a site a gradient or an asymmetry that the structure's symmetry forbids. Where it makes a site's atoms differ, the largest is given. An NQR line leaves out the hyperfine field of that order, which would split it.", "The remaining notes are on the crystal's structure and ground state.", "r²SCAN puts the magnetic metals Cr, Fe and Co too low in energy beside many of their compounds, so one that has been made can seem unstable, most of all where that element is among its competing phases.", "r²SCAN can give a metal moments that are too large, or that the real one lacks, and can choose the wrong order."], "caution": "Some of these results are doubtful; see the notes after them.", "structure": {"cell": {"a": 4.623, "b": 13.466, "c": 3.249}, "sites": [["Ta", "2a", 0, 0, 0], ["Ta", "4i", 0, 0.3408, 0], ["Ta", "4j", 0, 0.1668, 0.5], ["Co", "2c", 0.5, 0, 0.5]], "relaxed_in": "r²SCAN", "starting_structure": "a calculated one from the Alexandria database"}, "values": {"sites": {"Ta1": {"Vzz_1e21_V_per_m2": 7.22, "asymmetry": 0.77, "isotope": "181Ta", "quadrupole_coupling_size_MHz": 553, "highest_NQR_line_MHz": 111}, "Ta2": {"Vzz_1e21_V_per_m2": 3.53, "asymmetry": 0.98, "isotope": "181Ta", "quadrupole_coupling_size_MHz": 270, "highest_NQR_line_MHz": 51.9}, "Ta3": {"Vzz_1e21_V_per_m2": -7.86, "asymmetry": 0.63, "isotope": "181Ta", "quadrupole_coupling_size_MHz": 603, "highest_NQR_line_MHz": 124}, "Co": {"Vzz_1e21_V_per_m2": 3.38, "asymmetry": 0.14, "Vzz_axis": "along c", "isotope": "59Co", "quadrupole_coupling_size_MHz": 34.4, "highest_NQR_line_MHz": 7.35}}}, "ground_state": {"method": "r²SCAN", "program": "dft", "energy_above_hull_meV_per_atom": 96, "magnetic_order": "ferromagnetic"}, "notes_on_the_results": {"notes": ["By Löwdin's projections, Co's d orbitals hold 7.70 electrons, and dxy + dx²−y² − (dxz + dyz)/2 − dz² is +0.05, with z along the axis of Vzz. These counts move charge from anions to cations, so they compare only between sites with like neighbours, and to about 0.03 electron. A positive imbalance makes Vzz more positive, but uneven p orbitals, which aren't counted, often outweigh it.", "At Ta1, Ta2 and Ta3, a coarser mesh of k-points may change the gradient by up to a quarter, or by 0.04 × 10²¹ V/m² where it is small.", "Where the asymmetry is near 1, Vzz's sign and axis say little.", "The remaining notes are on the crystal's structure and ground state.", "A non-collinear magnetic order, of which none was calculated, is likely to be lower."]}, "run_times": {"this_property": ["r²SCAN single point with electric field gradients, 2 runs (6 atoms, spin-polarised): 46 s (1,800 k-points) and 79 s (3,672 k-points) on 16 vCPUs (Intel Xeon).", "r²SCAN single point (6 atoms, 864 k-points, spin-polarised): 1.9 min on 4 vCPUs (Intel Xeon).", "Together these used 41 vCPU-minutes."]}}